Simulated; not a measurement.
{"formula": "Au2HfGa", "space_group": "I4/mmm", "property": "Mössbauer parameters", "of": {"nucleus": "197Au"}, "method": {"name": "r²SCAN", "program": "dft", "known_error": "Those of linear gold(I) were 11 to 38% too small, and those of square-planar gold(III) up to 1.9 mm/s off, most of all where the measured one is near zero."}, "notes": ["Spin–orbit coupling is left out, which can move the gradients at and beside Au and Hf. In our tests it moved some heavy elements' by next to nothing, and Bi's in Bi₂Se₃ by over half.", "The line was fitted to shifts from −1.47 to +2.45 mm/s, so one outside that range may be further off."], "structure": {"cell": {"a": 4.287, "c": 7.776}, "sites": [["Au", "4d", 0, 0.5, 0.25], ["Hf", "2a", 0, 0, 0], ["Ga", "2b", 0, 0, 0.5]], "relaxed_in": "r²SCAN", "starting_structure": "a calculated one from the Alexandria database"}, "values": {"sites": {"Au": {"isomer_shift_mm_per_s": null, "quadrupole_splitting_mm_per_s": -0.09, "Vzz_1e21_V_per_m2": -0.81, "asymmetry": 0, "Vzz_axis": "along c"}}}, "ground_state": {"method": "r²SCAN", "program": "dft", "energy_above_hull_meV_per_atom": 97, "magnetic_order": "none"}, "notes_on_the_results": {"notes": ["The parameters are for atoms at rest. Velocities are for the γ ray of 77.3 keV. The splitting has the sign of eQVzz, for the ground level's tabulated quadrupole moment Q of +547 mb (Stone, IAEA, INDC(NDS)-0833, 2021).", "At Au the isomer shift comes out as +4.36 mm/s.", "By Löwdin's projections in the DFT code, Au's d orbitals hold 9.56 electrons, and dxy + dx²−y² − (dxz + dyz)/2 − dz² is +0.06, with z along the axis of Vzz. These counts move charge from anions to cations, so they compare only between sites with like neighbours, and to about 0.03 electron. A positive imbalance makes Vzz more positive, but uneven p orbitals, which aren't counted, often outweigh it.", "The isomer shift is against a source in Pt, from the density at the nucleus by a straight line that is fitted to the measured shifts of 12 sites. It misses those by nearly a fifth of their range, so the shift isn't given as a value."]}, "run_times": {"this_property": ["r²SCAN single point with electric field gradients (4 atoms, 16,000 k-points): 89 s on 4 vCPUs (Intel Xeon).", "r²SCAN single point with electric field gradients on a coarser k-mesh as a check (4 atoms, 5,488 k-points): 37 s on 4 vCPUs (Intel Xeon).", "r²SCAN single point (4 atoms, 3,456 k-points): 40 s on 4 vCPUs (Intel Xeon).", "Together these used 11 vCPU-minutes."]}}